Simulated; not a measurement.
{"title": "H₂S(g) → SH* + H*, at two bonded surface atoms (bare Ga and bare As) on GaAs(111)A-2×2", "sort": "dissociative adsorption", "process": "epitaxy on GaAs from the vapour, or its doping, pretreatment or contamination", "equation": "H₂S(g) → SH* + H*", "surface": "GaAs(111)A-2×2: one Ga vacancy in each 2×2 unit. It is clean. The site is two bonded surface atoms (Ga and As), which are bare. In the equation, * marks a group on the surface.", "molecules": ["hydrogen sulfide"], "series": [{"series": "dissociative adsorption, as the face changes (reaction: H₂S(g) → SH* + H*; crystal: GaAs; cover of the other sites: none)", "what_changes": "the face", "here": "(111)A-2×2, at two bonded surface atoms (bare Ga and bare As)"}, {"series": "dissociative adsorption, as the reaction changes (crystal: GaAs; face: (111)A-2×2; cover of the other sites: none; at two bonded surface atoms (bare Ga and bare As))", "what_changes": "the reaction", "here": "H₂S(g) → SH* + H*"}, {"series": "dissociative adsorption, as the crystal changes (reaction: H₂S(g) → SH* + H*; face: (111)A-2×2; cover of the other sites: none; site: two bonded surface atoms)", "what_changes": "the crystal", "here": "GaAs, at two bonded surface atoms (bare Ga and bare As)"}], "method": {"slab": "The slab has 8 atomic layers, and was built at the bulk's r²SCAN+rVV10 lattice constants. Its lowest two layers are held, as is the underside's ending of H on three dangling bonds in four. The top's reconstruction and cover were chosen, and weren't tested against others. For this record DFT relaxed all but the 33 held atoms of the slab's 102 (Ga₄₅As₄₈H₉), in a periodic cell of 13.83 by 13.83 Å at 60° (1.66 nm²) that is 27.5 Å high.", "dft": "Plane-wave PAW DFT in our DFT code, with a cutoff of 510 eV (around which the plane waves fade out), a 2×2 mesh of k-points shifted from Γ by 0.5 and 0.5 of a step, Gaussian smearing of 0.02 eV and a dipole correction. Each gas is one molecule in a box, at the same cutoff. Structures were converged on r²SCAN+rVV10's own forces, to 0.03 eV/Å unless a doubt says otherwise, by our optimiser, in which a learned potential only chooses the next point. Each energy is then a single point with a search for lower electronic states, magnetic ones included. The values in HSE06-D3(BJ), rev-vdW-DF2, RPBE and ωB97M-V are such single points on r²SCAN+rVV10's structures, and not those methods' own minima or saddles. RPBE has no dispersion term, so can put a state that dispersion binds, as it does a large adsorbed molecule, far too high.", "search": "Paths were searched with the potential PET-MAD (PET-MAD-S 1.6, learned from r²SCAN without spin), with D3(BJ) added. From 2 choices of reacting atoms it relaxed 99 poses with the bonds half made, tried to climb from 16 of them to saddles, and drove the bonds from 10 other starts, and found 10 paths, repeats included. The choices were of these sorts: SH goes to the Ga atom and H to the As atom; SH goes to the As atom and H to the Ga atom. 2 of the lowest paths were then tried in DFT. The record gives one that runs downhill from the gas if there is one, and otherwise the lowest, preferring those without side reactions. Each saddle has a negative curvature in DFT, and was followed down on both sides. A lower path, or another reaction altogether, may exist. Any barrier between the gas and the path's start wasn't searched for in DFT.", "zero_point_terms": "They are harmonic, from the vibrations of 9 atoms at and around the reacting bonds, with all the others held. Each is for r²SCAN+rVV10's own states, and needn't suit a method whose value is between others.", "warnings": "The optimiser's points go through the program's interface for dynamics, which can warn of a trajectory's energy whenever the search jumps to an unrelated structure. A real change of electronic state at a given structure shows against its single point, and is then listed as a doubt."}, "known_errors": ["This sort of step missed our check against measurements. Against 3 measured activation energies of hydrides' and HCl's sticking on Si(001) and Ge(001), with zero-point terms added and the lowest of our mechanisms for each, r²SCAN+rVV10 was off by 0.33 eV on average (98% of their mean size), and too low in each. On the same structures the error was 0.26 eV (77%) in HSE06-D3(BJ), 0.21 eV (62%) in rev-vdW-DF2, 0.19 eV (57%) in RPBE. An apparent activation energy of sticking is only a rough measure of the saddle's energy from the gas.", "In 94 random steps of this kind, a second search with two to four times the tries found a path more than 0.1 eV lower, or one with no barrier, in 6, where barriers averaged 1.0 eV. Six slower ones hadn't ended, and neither search can find a mechanism that wasn't among its routes.", "On our structures, mostly of non-metals, VASP's single points repeated 133 of r²SCAN+rVV10's barriers to 0.008 eV on average (1% of their mean size), and 159 reaction energies to 0.012 eV (1%). A finer k-mesh moved such values by under 0.01 eV on average (under 1%), and by 0.17 eV at most.", "Energies are electronic ones, extrapolated to no smearing, with no zero-point, thermal or entropy terms and no spin–orbit coupling. They hold for this slab and coverage, and the slab's size wasn't varied for this case."], "reacting_bonds": {"site_and_mechanism": "SH goes to the Ga atom and H to the As atom", "bonds_to_form": ["S103–Ga4", "H104–As13"], "bonds_to_break": ["S103–H104"]}, "outcome": "One saddle was found on the path.", "values": [{"quantity": "barrier", "definition": "The energy of the saddle less that of the path's start.", "eV": {"r²SCAN+rVV10": 0.65, "HSE06-D3(BJ)": 0.71, "rev-vdW-DF2": 0.66, "RPBE": 0.71, "ωB97M-V": 0.94}, "agreement": "The slab's 4 methods with dispersion span 0.29 eV, or 45% of r²SCAN+rVV10's value.", "zero_point_term_to_add_eV": {"r²SCAN+rVV10": -0.09}}, {"quantity": "saddle's energy from the gas", "definition": "The energy of the saddle less that of the reactants apart. It's negative where the saddle lies below the gas's level.", "eV": {"r²SCAN+rVV10": 0.2, "HSE06-D3(BJ)": 0.21, "rev-vdW-DF2": 0.3, "RPBE": 0.7, "ωB97M-V": 0.52}, "agreement": "The slab's 4 methods with dispersion agree on the sign, and span 0.32 eV, or 160% of r²SCAN+rVV10's value. RPBE, without dispersion, has the same sign as r²SCAN+rVV10.", "zero_point_term_to_add_eV": {"r²SCAN+rVV10": -0.02}}, {"quantity": "reverse barrier", "definition": "The energy of the saddle less that of the path's end.", "eV": {"r²SCAN+rVV10": 0.88, "HSE06-D3(BJ)": 0.94, "rev-vdW-DF2": 0.75, "RPBE": 0.84, "ωB97M-V": 1.17}, "agreement": "The slab's 4 methods with dispersion span 0.42 eV, or 48% of r²SCAN+rVV10's value.", "zero_point_term_to_add_eV": {"r²SCAN+rVV10": -0.06}}, {"quantity": "adsorption energy", "definition": "The energy of the path's start less that of the reactants apart. It's negative where the gas binds, before it reacts. Only places near the reacting sites were searched.", "eV": {"r²SCAN+rVV10": -0.45, "HSE06-D3(BJ)": -0.5, "rev-vdW-DF2": -0.36, "RPBE": -0.01, "ωB97M-V": -0.42}, "agreement": "The slab's 4 methods with dispersion agree on the sign, and span 0.14 eV, or 31% of r²SCAN+rVV10's value.", "zero_point_term_to_add_eV": {"r²SCAN+rVV10": 0.07}}, {"quantity": "reaction energy", "definition": "The energy of the path's end less that of the reactants apart. It's negative where the step releases energy. The product is the minimum in which this path ends, and may not be the lowest.", "eV": {"r²SCAN+rVV10": -0.68, "HSE06-D3(BJ)": -0.73, "rev-vdW-DF2": -0.45, "RPBE": -0.14, "ωB97M-V": -0.64}, "agreement": "The slab's 4 methods with dispersion agree on the sign, and span 0.28 eV, or 41% of r²SCAN+rVV10's value. RPBE, without dispersion, has the same sign as r²SCAN+rVV10.", "zero_point_term_to_add_eV": {"r²SCAN+rVV10": 0.03}}], "rate_constants": {"about": "log₁₀ of rates in s⁻¹ over one saddle at one site, by harmonic transition-state theory. Each takes its method's energies, and r²SCAN+rVV10's quantum vibrations of the atoms that the zero-point terms cover, with those under 50 cm⁻¹ raised to that. The spread is that of the methods with dispersion. It isn't the whole error, since tunnelling, other paths, anharmonic motion and the other atoms' entropy are left out. None is given where a barrier is too low for the theory, or from a molecule that the method binds by under 3kT. They haven't been checked against measurements, and aren't rates of growth or etching.", "tables": [{"of": "From the gas over the saddle. It's for a free site and an ideal gas at 1 Torr, and holds while adsorbed molecules mostly desorb again. None is given where they would mostly fill the site.", "rates": [{"celsius": 400, "log10_per_second": {"r²SCAN+rVV10": 0.8, "HSE06-D3(BJ)": 0.7, "rev-vdW-DF2": 0.0, "RPBE": -2.9, "ωB97M-V": -1.6}, "spread_in_decades": 2.4}, {"celsius": 550, "log10_per_second": {"r²SCAN+rVV10": 1.1, "HSE06-D3(BJ)": 1.1, "rev-vdW-DF2": 0.5, "RPBE": -1.9, "ωB97M-V": -0.8}, "spread_in_decades": 1.9}, {"celsius": 700, "log10_per_second": {"r²SCAN+rVV10": 1.4, "HSE06-D3(BJ)": 1.3, "rev-vdW-DF2": 0.9, "RPBE": -1.2, "ωB97M-V": -0.3}, "spread_in_decades": 1.7}]}, {"of": "From the path's start over the saddle. The molecule can desorb instead, so this doesn't rank gases by how readily they react.", "rates": [{"celsius": 400, "log10_per_second": {"r²SCAN+rVV10": 7.5, "HSE06-D3(BJ)": 7.1, "rev-vdW-DF2": 7.5, "RPBE": null, "ωB97M-V": 5.4}, "spread_in_decades": 2.1}, {"celsius": 550, "log10_per_second": {"r²SCAN+rVV10": 8.3, "HSE06-D3(BJ)": 7.9, "rev-vdW-DF2": 8.2, "RPBE": null, "ωB97M-V": 6.5}, "spread_in_decades": 1.8}, {"celsius": 700, "log10_per_second": {"r²SCAN+rVV10": 8.9, "HSE06-D3(BJ)": 8.5, "rev-vdW-DF2": 8.8, "RPBE": null, "ωB97M-V": 7.4}, "spread_in_decades": 1.5}]}, {"of": "Backwards from the path's end over the saddle.", "rates": [{"celsius": 400, "log10_per_second": {"r²SCAN+rVV10": 6.0, "HSE06-D3(BJ)": 5.6, "rev-vdW-DF2": 7.0, "RPBE": 6.3, "ωB97M-V": 3.9}, "spread_in_decades": 3.1}, {"celsius": 550, "log10_per_second": {"r²SCAN+rVV10": 7.2, "HSE06-D3(BJ)": 6.8, "rev-vdW-DF2": 8.0, "RPBE": 7.4, "ωB97M-V": 5.5}, "spread_in_decades": 2.5}, {"celsius": 700, "log10_per_second": {"r²SCAN+rVV10": 8.0, "HSE06-D3(BJ)": 7.7, "rev-vdW-DF2": 8.7, "RPBE": 8.2, "ωB97M-V": 6.5}, "spread_in_decades": 2.2}]}]}, "states": {"about": "All of these are r²SCAN+rVV10's, unless a key names another method. An atom's number is its place in the cell, and a bonded neighbour is any atom within about 1.3 times the sum of the covalent radii, which at a saddle can be a mere contact. Energies count from the surface before the step, with any arriving gas far away. An imaginary wavenumber is from DFT's curvature along a direction that the optimiser's model gave, so its size is a lower limit. Stiff vibrations are the harmonic ones above 1300 cm⁻¹, of the atoms around the reacting bonds alone. A slab's gap and edges are those of the whole thin slab at its k-points, surface states and underside included, so they aren't the material's own. Those points omit Γ, so they can overstate even the slab's gap, and serve only to compare states. Where a molecule has no bound empty level, its LUMO is a state of its box. The dipole is the whole cell's, and is positive where its positive end is on top.", "in_order": [{"state": "the surface before the step", "is": "a minimum", "bonded_neighbours_Å": {"Ga4": "As13 2.40, As17 2.40, As14 2.49", "As13": "Ga4 2.40, Ga3 2.40, Ga25 2.50"}, "bader_charges_e": {"Ga4": 0.63, "As13": -0.56}, "gap_eV": {"r²SCAN+rVV10": 1.33, "HSE06-D3(BJ)": 1.68}, "band_edges_from_the_vacuum_eV": {"r²SCAN+rVV10": {"highest_filled": -4.57, "lowest_empty": -3.23}, "HSE06-D3(BJ)": {"highest_filled": -4.68, "lowest_empty": -2.99}}, "dipole_e_Å": 0.04}, {"state": "the arriving gas", "is": "a molecule of H₂S", "lengths_Å": {"S103–H104": 1.34}, "stiff_vibrations_per_cm": [2704, 2718], "bonded_neighbours_Å": {"S103": "H104 1.34, H105 1.34", "H104": "S103 1.34"}, "bader_charges_e": {"S103": 0.05, "H104": -0.03}, "homo_lumo_gap_eV": {"r²SCAN+rVV10": 6.17, "HSE06-D3(BJ)": 6.45}}, {"state": "the path's start", "is": "a minimum", "energy_eV": -0.45, "lengths_Å": {"S103–Ga4": 2.68, "H104–As13": 3.36, "S103–H104": 1.35}, "stiff_vibrations_per_cm": [2663, 2675], "bonded_neighbours_Å": {"Ga4": "As17 2.42, As13 2.42, As14 2.51, S103 2.68", "As13": "Ga3 2.39, Ga4 2.42, Ga25 2.48", "S103": "H104 1.35, H105 1.35, Ga4 2.68", "H104": "S103 1.35"}, "bader_charges_e": {"Ga4": 0.7, "As13": -0.6, "S103": 0.05, "H104": 0.03, "sum over the atoms from the gas": 0.08}, "gap_eV": {"r²SCAN+rVV10": 1.35, "HSE06-D3(BJ)": 1.7}, "dipole_e_Å": 0.38}, {"state": "the saddle", "is": "a saddle", "energy_eV": 0.2, "lengths_Å": {"S103–Ga4": 2.41, "H104–As13": 1.69, "S103–H104": 1.86}, "angles_deg": {"H104–S103–Ga4": 70, "S103–H104–As13": 132}, "imaginary_wavenumber_per_cm": 733, "stiff_vibrations_per_cm": [2669], "bonded_neighbours_Å": {"Ga4": "S103 2.41, As17 2.42, As13 2.44, As14 2.50", "As13": "H104 1.69, Ga3 2.39, Ga4 2.44, Ga25 2.47", "S103": "H105 1.35, Ga4 2.41", "H104": "As13 1.69"}, "bader_charges_e": {"Ga4": 0.8, "As13": -0.55, "S103": -0.34, "H104": 0.08, "sum over the atoms from the gas": -0.3}, "gap_eV": {"r²SCAN+rVV10": 1.35, "HSE06-D3(BJ)": 1.71}, "dipole_e_Å": -0.08}, {"state": "the path's end", "is": "a minimum", "energy_eV": -0.68, "lengths_Å": {"S103–Ga4": 2.25, "H104–As13": 1.51, "S103–H104": 4.12}, "stiff_vibrations_per_cm": [2159, 2681], "bonded_neighbours_Å": {"Ga4": "S103 2.25, As17 2.43, As14 2.49, As13 2.50", "As13": "H104 1.51, Ga3 2.40, Ga25 2.46, Ga4 2.50", "S103": "H105 1.34, Ga4 2.25", "H104": "As13 1.51"}, "bader_charges_e": {"Ga4": 0.9, "As13": -0.31, "S103": -0.45, "H104": -0.17, "sum over the atoms from the gas": -0.66}, "gap_eV": {"r²SCAN+rVV10": 1.34, "HSE06-D3(BJ)": 1.71}, "dipole_e_Å": -0.27}]}, "structures": {"about": "Positions in Å of the reacting groups and the atoms that hold them, with the vacuum along +z. The slab is periodic in its plane, so two bonded atoms may be printed a cell apart. The minima and saddles are r²SCAN+rVV10's.", "the path's start": "Ga3 12.59 2.15 17.43; Ga4 9.38 4.00 17.62; As13 10.23 1.74 17.39; As14 6.90 4.00 17.29; As17 10.23 6.25 17.41; Ga25 10.37 1.97 14.93; S103 9.10 3.98 20.28; H104 8.88 2.65 20.33; H105 10.41 3.82 20.56", "the saddle": "Ga3 12.71 2.17 17.46; Ga4 9.35 4.11 17.84; As13 10.33 1.96 17.24; As14 6.91 4.03 17.28; As17 10.24 6.33 17.47; Ga25 10.34 1.92 14.77; S103 9.12 3.13 20.02; H104 9.65 1.84 18.79; H105 10.42 3.25 20.36", "the path's end": "Ga3 12.78 2.12 17.48; Ga4 9.21 4.18 18.12; As13 10.39 2.16 17.25; As14 6.88 4.00 17.28; As17 10.23 6.28 17.43; Ga25 10.36 1.98 14.80; S103 8.99 3.97 20.35; H104 9.92 0.85 17.82; H105 10.13 4.63 20.63"}, "run_times": ["relaxations with the learned potential PET-MAD and D3(BJ) (102 atoms): 23 s on 8 vCPUs (AMD EPYC).", "search for the step's paths with the learned potential PET-MAD and D3(BJ) (105 atoms): 1,299 s on 16 vCPUs (AMD EPYC).", "r²SCAN+rVV10 relaxation in our DFT code, with the learned potential PET-MAD choosing the steps, 3 runs (102 to 105 atoms): 285 to 410 s each on 16 vCPUs (Intel Xeon).", "r²SCAN+rVV10 single point in our DFT code, with a search for lower electronic states, 6 runs (102 to 105 atoms): 338 to 1,087 s each on 16 vCPUs (AMD EPYC 9755, Intel Xeon, Intel Xeon 6975P-C).", "r²SCAN+rVV10 relaxation of a molecule in our DFT code, with the learned potential PET-MAD choosing the steps (3 atoms): 16 s on 8 vCPUs (AMD EPYC).", "r²SCAN+rVV10 single point of a molecule in our DFT code, with a search for lower electronic states (3 atoms): 17 s on 8 vCPUs (AMD EPYC).", "r²SCAN+rVV10 search for saddles and their ends in our DFT code, with the learned potential PET-MAD choosing the steps (105 atoms): 1,227 s on 16 vCPUs (AMD EPYC).", "rev-vdW-DF2 single point of a molecule in our DFT code, with a search for lower electronic states (3 atoms): 11 s on 8 vCPUs (AMD EPYC).", "RPBE single point of a molecule in our DFT code, with a search for lower electronic states (3 atoms): 8 s on 8 vCPUs (AMD EPYC).", "HSE06-D3(BJ) single point of a molecule in our DFT code, with a search for lower electronic states (3 atoms): 14 s on 8 vCPUs (AMD EPYC).", "ωB97M-V single point of a molecule in our DFT code, with a search for lower electronic states (3 atoms): 28 s on 8 vCPUs (AMD EPYC).", "rev-vdW-DF2 single point in our DFT code, with a search for lower electronic states (102 atoms): 377 s on 16 vCPUs (AMD EPYC 9755).", "RPBE single point in our DFT code, with a search for lower electronic states (102 atoms): 339 s on 16 vCPUs (AMD EPYC 9755).", "HSE06-D3(BJ) single point in our DFT code, with a search for lower electronic states (102 atoms): 1,912 s on 32 vCPUs (AMD EPYC 9755).", "ωB97M-V single point in our DFT code, with a search for lower electronic states (102 atoms): 6,812 s on 32 vCPUs (AMD EPYC 9755).", "rev-vdW-DF2 single points on 3 structures in our DFT code, with a search for lower electronic states (105 atoms): 538 s on 16 vCPUs (AMD EPYC).", "RPBE single points on 3 structures in our DFT code, with a search for lower electronic states (105 atoms): 556 s on 16 vCPUs (Intel Xeon).", "HSE06-D3(BJ) single points on 3 structures in our DFT code, with a search for lower electronic states (105 atoms): 116 s on one H100.", "ωB97M-V single points on 3 structures in our DFT code, with a search for lower electronic states (105 atoms): 331 s on one H100.", "r²SCAN+rVV10 force constants by finite differences in our DFT code, 4 runs (102 to 105 atoms): 1,604 to 5,013 s each on 16 vCPUs (AMD EPYC, Intel Xeon).", "r²SCAN+rVV10 force constants by finite differences in our DFT code (3 atoms): 31 s on 8 vCPUs (AMD EPYC)."]}